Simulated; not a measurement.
{"step": "Ni(dmap)* + H* → Ni* + Hdmap*", "abbreviations": {"Hdmap": "1-dimethylamino-2-propanol, C5H13NO", "dmap": "1-dimethylamino-2-propoxide, C5H12NO"}, "face": "Ni(111)", "about": "Part of a network of reactions for the thermal atomic layer deposition of Ni on itself. The slab was cut from the crystal at rev-vdW-DF2's lattice (a = 3.497 Å), and is 6.1 Å thick, with its lowest 50% of atoms held. It's a magnet in rev-vdW-DF2, with up to 0.7 μB on an atom, and the learned potentials that proposed its structures take no spin. In rev-vdW-DF2's tests of this slab with Cl, CO and an adatom, a finer k-mesh than the energies' moved an energy of adsorption by up to 0.01 eV (0.8%), a wider cell (where the site was the same) by 0.007 eV (0.4%), and more held layers by 0.01 eV (0.6%), where the percentages are of those energies' mean size. r²SCAN+rVV10 makes the clean slab a stronger magnet than rev-vdW-DF2 does (0.81 μB an atom against 0.65), and can stand apart on it: counted from CH₄ and H₂, it puts a C atom 0.48 eV higher, against at most 0.13 on the pure metals without spin.", "method": "Plane-wave PAW DFT in our DFT code. rev-vdW-DF2 made the structures and vibrations, from starts that learned potentials proposed, and r²SCAN+rVV10, optB88-vdW and RPBE are single points on those structures. optB88-vdW is close kin to rev-vdW-DF2, so their agreement shows little, and RPBE has no dispersion, so it binds large fragments too weakly. A star marks what is adsorbed. Each fragment is alone in its cell on a clean face, where a film that grows is crowded and rough. Energies are electronic, with no zero-point energy unless they say so. The slab is Ni64, with its lowest 32 atoms held, in a cell of 0.85 nm² by 25 Å, with a dipole correction. Its k-mesh is 2×2 shifted for structures and 3×3 shifted for energies, which are extrapolated from a Gaussian smearing of 0.2 eV. Each energy had a search for lower electronic states. rev-vdW-DF2's also tested for a magnet, and the other methods have spin only where it found one. Wavenumbers are with the slab held still, so by the reduced mass the stretch of a bond to one of its atoms is too low, by up to about half where that atom is much the lighter. Reactants and products are each at their lowest found, and apart, from runs that aren't among those timed here. Atoms count as bonded within 1.22 times the sum of their covalent radii plus 0.1 Å, and hollows of different stacking aren't told apart.", "search": "The learned potential PET-MAD began 32 scans, and refined the lowest, which it also tried at 24 other places. Another learned potential climbed from 32 copies of the lowest tops. DFT tried 2 of the lowest paths, and a lower one may exist. Moves between sites and conformers are taken to be faster than the step. One calculator jumped between all these structures, which is the likely cause of any warning on its trajectory's energy.", "known_errors": ["Against 15 barriers of small molecules on Ru, Rh, Ir and NiAl, derived from measurements (three are those of functionals that match molecular beams, one of them RPBE), the mean absolute error was 0.41 eV (46% of the mean size) in rev-vdW-DF2, 0.50 (55%) in r²SCAN+rVV10, 0.35 (39%) in optB88-vdW and 0.16 (18%) in RPBE. On average rev-vdW-DF2 put the 7 from the gas 0.56 eV (77%) too low, the 5 splittings on the surface 0.29 eV (31%) too low and the 3 recombinations 0.28 eV (22%) too high. In rev-vdW-DF2, 29 differences between them of over 0.2 eV (0.87 on average) were 58% off, and 86% had the right sign. So rev-vdW-DF2 missed our pass mark (0.2 eV and 25%, with differences under 50% off and 85% right in sign). RPBE met it. Trends between faces are barely tested. No measured case had a halogen, a precursor or a large ligand, or was on Mo or a silicide.", "In all 26 whole reactions that were checked against tabulated enthalpies (of metal halides, carbonyls and RuO₄), all four methods put the way from the gaseous precursor to the film too far uphill, by a mean 1.6 to 1.9 eV a molecule (47% to 57% of the mean size). Their spread doesn't show this error, and how it's shared among the steps is unknown.", "A random 162 steps were searched again on PET-MAD alone, about three times as hard and from another seed. In rev-vdW-DF2 its top was over 0.1 eV lower (about 14% of a typical barrier) in 24, and that much higher in 11. Only 10 of the lower ones were converged saddles that lead to the products, and those were at most 0.5 eV lower.", "As a test of the program alone, VASP made r²SCAN+rVV10 single points on the same structures for 1099 steps of smaller fragments without spin. Its barriers differed from our DFT code's by a mean 0.004 eV (0.6% of their mean size), and by at most 0.03."], "top_above_the_reactants_eV": {"rev-vdW-DF2": 1.72, "r²SCAN+rVV10": 1.83, "optB88-vdW": 1.72, "RPBE": 2.19, "range": "0.47 eV, 25% of their mean size (0.11 eV without RPBE)"}, "reaction_energy_eV": {"rev-vdW-DF2": 1.15, "r²SCAN+rVV10": 1.44, "optB88-vdW": 1.12, "RPBE": 1.21, "range": "0.32 eV, 26% of their mean size (0.32 eV without RPBE)", "signs": "agree"}, "rates": {"about": "By transition-state theory, at kT/h over the highest in free energy of the top and the two sides, with no tunnelling, diffusion or count of equivalent paths. Where two fragments meet, a constant is per site, and is to be multiplied by both coverages. The adsorbate's atoms vibrate harmonically on a rigid slab, with imaginary modes and those under 50 cm⁻¹ raised to that, which understates the entropy of what is loosely bound.", "°C": [200, 300, 400], "forward": {"rev-vdW-DF2_zero_point_change_to_the_top_eV": -0.1, "rev-vdW-DF2_prefactor_over_the_top_at_300_°C_per_s": "4.3e+12", "log10_rate_constant_per_s": {"rev-vdW-DF2": [-4.7, -1.7, 0.5], "r²SCAN+rVV10": [-5.9, -2.6, -0.3], "optB88-vdW": [-4.7, -1.6, 0.5], "RPBE": [-9.7, -5.8, -3.0], "range": [5.0, 4.2, 3.5], "range_without_RPBE": [1.2, 1.0, 0.8]}}, "backward": {"rev-vdW-DF2_zero_point_change_to_the_top_eV": -0.18, "rev-vdW-DF2_prefactor_over_the_top_at_300_°C_per_s": "8.6e+11", "log10_rate_constant_per_s": {"rev-vdW-DF2": [7.7, 8.5, 9.0], "r²SCAN+rVV10": [9.7, 10.1, 10.4], "optB88-vdW": [7.5, 8.3, 8.9], "RPBE": [3.4, 4.9, 6.0], "range": [6.3, 5.2, 4.4], "range_without_RPBE": [2.2, 1.8, 1.5]}}}, "in_rev-vdW-DF2": {"apart": {"Ni(dmap)*": "Ni to 3 Ni; O to 1 Ni", "H*": "H to 3 Ni", "Ni*": "Ni to 3 Ni", "Hdmap*": "N to 1 Ni"}, "along_the_path": {"before": {"eV_against_the_top_on_the_structures_mesh": -1.02, "parting_Ni1–C2_Å": 2.35, "forming_O8–H21_Å": 3.11, "bonded": "Ni to 3 Ni; O to 3 Ni; N to 1 Ni; H to 2 Ni"}, "top": {"eV_against_the_top_on_the_structures_mesh": 0.0, "parting_Ni1–C2_Å": 3.3, "forming_O8–H21_Å": 1.43, "bonded": "Ni to 3 Ni; O to 1 Ni; N to 1 Ni"}, "after": {"eV_against_the_top_on_the_structures_mesh": -0.41, "parting_Ni1–C2_Å": 4.6, "forming_O8–H21_Å": 1.0, "bonded": "Ni to 3 Ni; O to 1 Ni; N to 1 Ni"}}, "at_the_top": {"bonds_to_the_slab_Å": {"Ni1–Ni(s)": [2.25, 2.3, 2.39], "O8–Ni(s)": [1.95], "N12–Ni(s)": [2.19]}, "own_bonds_Å": {"C2–C6": 1.52, "C6–O8": 1.42, "C6–C9": 1.52, "C9–N12": 1.49, "N12–C13": 1.48, "N12–C17": 1.48, "Ni1–H21": 1.64}, "bader_charge_e": -0.31, "bader_charges_e": {"Ni1": 0.03, "C2": 0.01, "C6": 0.52, "O8": -0.99, "C9": 0.29, "N12": -0.91, "C13": 0.28, "C17": 0.28}, "work_function_eV": {"clean": 5.33, "with_it": 3.64}, "d_band_centre_of_the_bonded_atoms_when_clean_eV": -1.46, "moment_of_the_cell_μB": {"clean": 41.45, "with_it": 41.88}, "largest_move_of_a_slab_atom_Å": 0.29, "wavenumbers_cm-1": "854i 55 71 83 102 123 138 153 193 212 216 243 252 307 314 339 358 379 442 463 490 548 736 809 836 891 905 910 983 997 1048 1064 1076 1113 1149 1158 1214 1257 1294 1315 1340 1351 1375 1396 1403 1408 1413 1417 1423 1434 1446 2851 2857 2867 2873 2881 2901 2935 2948 2964 2976 2989 3038", "structure_Å": "Ni1 0.00 0.00 1.78; C2 2.81 -0.47 3.46; H3 3.31 -0.35 4.43; H4 1.81 -0.01 3.53; H5 3.37 0.07 2.68; C6 2.67 -1.95 3.09; H7 2.07 -2.45 3.87; O8 1.99 -2.14 1.86; C9 4.05 -2.60 3.05; H10 4.44 -2.65 4.08; H11 4.74 -1.97 2.45; N12 4.08 -3.96 2.45; C13 3.03 -4.82 3.04; H14 3.15 -5.84 2.64; H15 3.13 -4.85 4.14; H16 2.03 -4.46 2.76; C17 5.39 -4.54 2.81; H18 6.20 -3.91 2.42; H19 5.49 -5.55 2.37; H20 5.49 -4.61 3.91; H21 0.76 -1.44 1.69; Ni(s) 0.03 -1.62 0.02; Ni(s) -1.22 0.52 -0.05; Ni(s) 1.36 0.52 -0.01; Ni(s) 2.61 -1.65 0.08; Ni(s) 3.86 -3.84 0.27"}}, "run_times": ["a search for a fragment's poses with the learned potential PET-MAD (84 atoms): 771 s on 16 vCPUs (Intel Xeon).", "a search for a step's saddles with the learned potential PET-MAD (85 atoms): 2,283 s on 16 vCPUs (Intel Xeon).", "rev-vdW-DF2 search for a saddle and its ends in our DFT code, with the learned potential PET-MAD choosing the steps (85 atoms): 1,430 s on 16 vCPUs (AMD EPYC).", "rev-vdW-DF2 relaxation of a slab in our DFT code (64 atoms): 78 s on 16 vCPUs (AMD EPYC).", "rev-vdW-DF2 single point on a slab in our DFT code, with a search for lower electronic states, 3 runs (64 to 85 atoms): 123 to 463 s each on 16 vCPUs (AMD EPYC, Intel Xeon).", "r²SCAN+rVV10 single point on a slab in our DFT code, with a search for lower electronic states, 2 runs (64 to 85 atoms): 858 to 859 s each on 16 vCPUs (AMD EPYC, Intel Xeon).", "optB88-vdW single point on a slab in our DFT code, with a search for lower electronic states, 2 runs (64 to 85 atoms): 182 to 463 s each on 16 vCPUs (AMD EPYC, Intel Xeon).", "RPBE single point on a slab in our DFT code, with a search for lower electronic states, 2 runs (64 to 85 atoms): 187 to 313 s each on 16 vCPUs (Intel Xeon).", "searches for saddles and their ends with a learned potential, and not DFT (85 atoms): 20 s on one shared H100.", "rev-vdW-DF2 force constants of an adsorbate by finite differences in our DFT code, 4 runs (85 atoms): 608 to 2,581 s each on 16 vCPUs (AMD EPYC, Intel Xeon)."]}